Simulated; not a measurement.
{"property": "XPS core-level shifts at a defect", "host": "zinc-blende GaAs", "formula": "GaAs", "space_group": "F-43m", "defect": "a vacancy of As next to a vacancy of Ga", "symbol": "v_As–v_Ga(-2)", "charge": -2, "series": ["Core-level shifts of the host's atoms around native defects in zinc-blende GaAs"], "method": "Every value is calculated by DFT, and not measured, in the plane-wave PAW program VASP 6.6.1. The cell has 216 sites, on a lattice from r²SCAN in our DFT code, with one mean-value k-point, a cutoff of 410 eV, a finer grid for the density than usual and the PAW files As_GW and Ga_GW. The Ga that gets a hole has Ga_d_GW instead, whose d shell is in the valence, both with the hole and without, but not in the relaxation or the table of atoms. The start is the lowest state of this charge in an earlier search of many sites, shapes and spins, in r²SCAN and HSE06. Its relaxation is in the meta-GGA r²SCAN, as a closed shell. That state's bonds, charges and core levels are used to choose at most three atoms, within 5.5 Å of the defect. On that structure, r²SCAN, the screened hybrid HSE06 and the GGA PBEsol give each one's binding energy as the difference of two total energies (ΔSCF), without and with a whole core hole. Its electron leaves the cell, the valence electrons relax, and the atoms and the other core electrons are held. The hole has no spin, and there is no spin–orbit coupling. Such an energy holds a constant of the PAW file, so only its shift is given, from a reference in the same supercell. Our own code aligns each cell with the perfect one by its far atoms' core levels, and takes out the potential of a charged defect's images, as Kumagai and Oba's point charges (Phys. Rev. B 89, 195205) in the crystal's calculated static permittivity. Bader charges are from critic2, with the smooth valence density summed in the whole density's basins, so they can differ from all-electron ones. The warm-ups start from neutral atoms' density, which in a charged cell draws a harmless warning from VASP's mixer (BRMIX).", "definitions": "A positive shift is to a higher binding energy. It's that between two peaks of one sample, with one Fermi level, in the limit of few defects. A defect that moves the Fermi level also moves all the peaks together, which isn't counted. A charged defect's own potential is counted, with no screening by free carriers or by a nearby defect of the other sign. The initial-state part is from the Kohn–Sham core level in the ground state, and the screening part is the rest, which is negative where the electrons screen the hole better than at the reference. The final state is the one that an SCF with a closed shell reached, and there are no satellites, widths or intensities. Few atoms lie beside a dilute defect, so a shift doesn't show that its peak could be seen. A small v is a vacancy.", "lab_check": "This method missed its lab check, whose mark was a mean miss of 25%. On 36 shifts of a host's atom with one or two known bonds changed, r²SCAN's mean miss was 0.63 eV, or 56% of the measured shifts' mean size (59% in HSE06 and 52% in PBEsol). Of the 34 that were measured at 0.3 eV or more, it gave 33 the right sign and 1 almost no shift, but it gave the smaller shift of Si–H in silicon the wrong sign. All are lines of O, C, Si, Ge or As, so no metal's line was checked, and none was measured at a lone defect in a bulk crystal. They are of the same bond at a surface, at an interface or in a film, where its strain, screening and charge differ. Our shift was too large in 13 of the 14 where our defect was charged (mostly O–H), and too small in 15 of the 22 where it was neutral. On 6 shifts between two forms of a guest, mostly in heavily doped or implanted samples, r²SCAN's mean miss was 2.55 eV (89%), with every sign right. Most of that miss is from two shifts in SiO₂ between forms of opposite charge, which it made about 2.5 times too large.", "known_error": "In our tests in r²SCAN, a cell about twice as large moved 35 shifts at 16 charged defects by a mean 0.02 eV (1.5% of their mean size) and at most 0.08, and 12 shifts at 6 neutral ones by a mean 0.04 eV (6%) and at most 0.15, at a deep defect in silicon. A cutoff of 600 eV with harder PAW files for the light elements moved 20 shifts by a mean 0.01 eV (0.7%). Like atoms' core levels in the perfect cells differ by up to 0.04 eV, and mostly by under 0.01, so a shift of under 0.1 eV means little. Searching 61 defects again, with three times the random moves, found a lower state at 7 of their 183 stable charges (4%).", "notes": ["With one k-point, atoms that should be alike beside a deep defect in silicon can differ in their places and shifts, and the most shifted of them is the one given. This host's narrow gap probably gives it the same error.", "This PAW file for As freezes the shallow 3d shell that holds the hole, which can put its shifts off, above all beside O or F. "], "lines": [{"line": "Ga 2p", "atom": "Ga2", "which": "the Ga whose bonds the defect changes most, or one of several such, which is on or near a site of its own, 2.0 Å from the nearest part of the defect", "neighbours_in_r²SCAN": "3 As at 2.51 to 2.63 Å and 1 Ga at 2.92 Å", "Bader_charge_in_r²SCAN_e": 0.46, "against": "the line of Ga in the perfect crystal", "shift_eV": {"r²SCAN": -0.56, "HSE06": -0.51, "PBEsol": -0.55}, "agreement_between_methods": "The three methods agree on the sign. They span 0.05 eV, or 9% of their mean size.", "parts_in_r²SCAN_eV": {"initial_state": -0.45, "screening": -0.11}, "alignment_and_images_included_in_r²SCAN_eV": -0.42, "reference_sites_in_r²SCAN": [{"neighbours": "4 As at 2.45 Å", "Bader_charge_e": 0.67}]}, {"line": "As 3d", "atom": "As5", "which": "the As whose bonds the defect changes most, or one of several such, which is on or near a site of its own, 2.2 Å from the nearest part of the defect", "neighbours_in_r²SCAN": "3 Ga at 2.41 to 2.42 Å", "Bader_charge_in_r²SCAN_e": -0.54, "against": "the line of As in the perfect crystal", "shift_eV": {"r²SCAN": -1.19, "HSE06": -1.21, "PBEsol": -1.09}, "agreement_between_methods": "The three methods agree on the sign. They span 0.12 eV, or 10% of their mean size.", "parts_in_r²SCAN_eV": {"initial_state": -1.19, "screening": 0.0}, "alignment_and_images_included_in_r²SCAN_eV": -0.42, "reference_sites_in_r²SCAN": [{"neighbours": "4 Ga at 2.45 Å", "Bader_charge_e": -0.67}]}, {"line": "Ga 2p", "atom": "Ga16", "which": "of the Ga at and around the defect, the one with the largest initial-state shift, which is on or near a site of its own, 3.9 Å from the nearest part of the defect", "neighbours_in_r²SCAN": "4 As at 2.41 to 2.48 Å", "Bader_charge_in_r²SCAN_e": 0.63, "against": "the line of Ga in the perfect crystal", "note": "With the hole the far atoms feel only part of the charge that they do of a hole in the perfect crystal (74% in PBEsol). So some charge may have fallen towards that hole, or another final state may lie close by, and this shift is less sure.", "shift_eV": {"r²SCAN": -0.71, "HSE06": -0.72, "PBEsol": -0.65}, "agreement_between_methods": "The three methods agree on the sign. They span 0.07 eV, or 10% of their mean size.", "parts_in_r²SCAN_eV": {"initial_state": -0.69, "screening": -0.02}, "alignment_and_images_included_in_r²SCAN_eV": -0.41, "reference_sites_in_r²SCAN": [{"neighbours": "4 As at 2.45 Å", "Bader_charge_e": 0.67}]}], "structure_in_r²SCAN": {"shape": "A 4-fold site of Ga is empty. A 4-fold site of As is empty. The two empty sites are 2.45 Å apart. Of the host's other atoms, these have drawn together: Ga–Ga from 4.01 to 2.92 Å.", "largest_force_eV_per_Å": 0.03, "triplet_above_the_closed_shell_at_this_structure_and_k_point_eV": 1.31, "primitive_cell_Å": ["2.8340 -2.8341 0.0000", "-2.8340 0.0000 -2.8340", "2.8340 2.8341 0.0000"], "supercell_matrix": [[3, 6, 3], [3, 0, 3], [3, 0, -3]], "nearest_image_Å": 17}, "run_times": ["r²SCAN relaxation in VASP, with core levels and a triplet's single point (214 atoms): 1,863 s on 16 vCPUs (AMD EPYC).", "r²SCAN relaxation of the perfect cell in VASP, with core levels (216 atoms): 655 s on 16 vCPUs (AMD EPYC).", "r²SCAN single point in VASP, and its Bader charges in critic2, 2 runs (214 to 216 atoms): 976 to 1,068 s each on 16 vCPUs (AMD EPYC, Intel Xeon).", "r²SCAN single points without a core hole and with each, in VASP, from a semilocal warm-up, 5 runs (214 to 216 atoms): 721 to 1,392 s each on 16 vCPUs (AMD EPYC, Intel Xeon).", "HSE06 single point without a core hole, in VASP, from a semilocal warm-up, 5 runs (214 to 216 atoms): 1,460 to 6,006 s each on 16 vCPUs (AMD EPYC, Intel Xeon).", "HSE06 single point with a core hole, in VASP, from a semilocal warm-up, 5 runs (214 to 216 atoms): 1,613 to 2,966 s each on 16 vCPUs (AMD EPYC, Intel Xeon).", "PBEsol single points without a core hole and with each, in VASP, from a semilocal warm-up, 5 runs (214 to 216 atoms): 285 to 630 s each on 16 vCPUs (AMD EPYC, Intel Xeon).", "PBEsol single point without a core hole, in VASP, from a semilocal warm-up (216 atoms): 140 s on 16 vCPUs (Intel Xeon)."]}